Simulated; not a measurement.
{"material": "Zr₃Si₂ on c-BN(001)", "family": "contacts to nitride semiconductors", "design": {"semiconductor": "c-BN", "face": "(001)", "contact": "Zr3Si2"}, "name": "Zr₃Si₂ on c-BN(001)", "semiconductor": "c-BN", "semiconductor_face": "(001)", "contact": "Zr3Si2", "contact_structure": "U₃Si₂ type", "contact_space_group": "P4/mbm", "spin": "none, so any magnetic order is left out", "terminating_element": null, "segregated_element": null, "method": "Periodic cells of alternating semiconductor and contact, each with two interfaces and its own orientation of the contact, which takes the strain. The learned potential PET-MAD chose each cell's endings and arrangement. Our DFT code then relaxed all but the semiconductor's middle in r²SCAN (PAW, 480 eV). A barrier joins r²SCAN's Fermi level to the bulk's HSE06 band edges through the electrostatic potential in that middle, with spin–orbit coupling in the valence edge. It and the interface energy are means of the cell's two interfaces. The interface energy is against the bulk semiconductor and the strained contact, whose strain energy is the learned potential's, at the chemical potentials given, which are in the middle of any range that is left free, and against the pure element for any added atoms. That with no reservoir has each cell at the potentials that favour it least, of those that the two crystals allow. A relaxation has settled once its forces are under 0.12 eV/Å and the next step promises under 0.03 eV, or once they are under 0.35 eV/Å and two steps have gained under 0.03 eV.", "check_against_measurements": {"summary": "This method failed its comparison with measurements on such contacts. Against published electron barriers of 13 contacts on GaN and AlN, it was 1.16 eV off (root mean square), though studies of n-type and p-type layers differ by more than that among themselves. Within one study, the difference between two contacts was 1.00 eV off, which is worse than the 0.42 eV of predicting none. AlGaN₂, BN, most compounds and interface energies are unchecked. That comparison came before the search was made to favour stoichiometric faces, and a rerun of most of its cases was still worse than predicting none. The calculated gaps of GaN and AlN are 3.15 and 5.61 eV, against a measured 3.43 (Liu et al., MRS Proceedings) and 6.02 (Physical Review B 82, 075208, 2010). So these values are this method's, and aren't known to be a real contact's.", "properties": {}}, "notes": ["every interface is clean and at 0 K; the search lets the outer 3 to 4 Å of each crystal mix, which for a reactive metal can take up most or all of the contact, as that may be only 11 Å thick", "the search is short and can miss the lowest arrangement, and the barriers have no image lowering or band bending", "the k-mesh is shifted to leave out the zone's centre, so states at a band's very edge aren't sampled; a negative barrier means that the Fermi level lies in the band, and its size is rough", "VASP supplied the band edges' small steps from the k-mesh to the true extrema, and the spin–orbit shift", "in choosing the cells, any more or less N than a stoichiometric face has was priced at whichever end of the semiconductor's range of chemical potentials favours it least"], "electron_barrier_eV": 3.01, "hole_barrier_eV": 2.77, "hse06_band_gap_eV": 5.78, "interface_energy_J_per_m2": 3.66, "interface_energy_with_no_reservoir_J_per_m2": 4.12, "values_are": "means over the cells", "cells_without_a_result": 0, "barrier_standard_error_eV": 0.19, "barrier_standard_error_is": "from the 0.27 eV by which such a contact's cells usually scatter", "chemical_potentials_against_the_elements_eV": {"B": -1.32, "N": -1.32, "Zr": -0.78, "Si": -1.17}, "cells": [{"contact_face": "(001)", "contact_strains_percent": [1.7, 1.7], "area_angstrom2": 52.2, "formula": "B82N83Si12Zr22", "electron_barrier_eV": 3.1, "hole_barrier_eV": 2.68, "interface_energy_J_per_m2": 3.31, "rough_electron_barriers_at_the_semiconductors_upper_and_lower_faces_from_the_field_in_its_middle_eV": [3.04, 3.16], "k_mesh": [4, 4, 1], "largest_force_eV_per_angstrom": 0.244, "relaxation_settled": true, "thickest_mixed_layer_angstrom": 0.0, "contact_atoms": 34, "contact_atoms_over_3.6_angstrom_from_the_semiconductors": 15, "structure_from_the_learned_potential": {"lattice_angstrom": [[5.11, 5.11, 0.0], [-5.11, 5.11, 0.0], [-0.02, -2.701, 31.879]], "species": ["Zr", "Si", "Si", "Si", "Si", "Zr", "Zr", "Zr", "Zr", "Zr", "B", "N", "N", "N", "N", "N", "N", "B", "B", "B", "B", "B", "B", "B", "B", "N", "N", "N", "N", "N", "N", "N", "N", "B", "B", "B", "B", "B", "B", "B", "B", "N", "N", "N", "N", "N", "N", "N", "N", "B", "B", "B", "B", "B", "B", "B", "B", "N", "N", "N", "N", "N", "N", "N", "N", "B", "B", "B", "B", "B", "B", "B", "B", "N", "N", "N", "N", "N", "N", "N", "N", "B", "B", "B", "B", "B", "B", "B", "B", "N", "N", "N", "N", "N", "N", "N", "N", "B", "B", "B", "B", "B", "B", "B", "B", "N", "N", "N", "N", "N", "N", "N", "N", "B", "B", "B", "B", "B", "B", "B", "B", "N", "N", "N", "N", "N", "N", "N", "N", "B", "B", "B", "B", "B", "B", "B", "B", "N", "N", "N", "N", "N", "N", "N", "N", "B", "B", "B", "B", "B", "B", "B", "B", "N", "N", "N", "N", "N", "N", "N", "N", "B", "B", "B", "B", "B", "B", "B", "B", "N", "N", "N", "N", "N", "B", "Zr", "Zr", "Zr", "Zr", "Si", "Zr", "Si", "Si", "Si", "Zr", "Zr", "Zr", "Zr", "Zr", "Si", "Si", "Si", "Si", "Zr", "Zr", "Zr", "Zr", "Zr", "Zr"], "cartesian_positions_angstrom": [[2.382, 5.16, -13.349], [-0.115, 8.984, -13.286], [-0.212, 6.432, -13.275], [1.074, 2.554, -13.131], [-1.426, 2.58, -13.123], [-2.712, 5.153, -13.109], [-1.798, 7.844, -11.288], [-0.28, 0.7, -11.283], [1.491, 7.602, -11.274], [-0.095, 4.399, -11.223], [2.363, 5.138, -10.904], [1.832, 3.938, -10.238], [-2.536, 3.816, -9.968], [0.015, 6.289, -9.951], [-0.059, 9.053, -9.96], [2.634, 6.27, -9.943], [-2.588, 6.47, -9.931], [-1.277, 6.346, -9.108], [-3.781, 3.885, -9.071], [-1.413, 3.813, -9.003], [1.225, 6.354, -9.001], [-3.698, 6.414, -8.99], [3.75, 6.376, -8.971], [1.22, 3.847, -8.95], [-0.985, 8.959, -8.856], [1.289, 7.662, -8.126], [1.243, 2.564, -8.138], [-1.28, 2.538, -8.122], [-1.271, 7.681, -8.134], [-3.828, 5.136, -8.124], [-1.286, 5.106, -8.124], [3.837, 5.096, -8.097], [1.252, 5.102, -8.09], [-0.013, 2.556, -7.216], [2.544, 7.661, -7.2], [-2.544, 7.676, -7.207], [-2.547, 5.111, -7.208], [0.023, 7.664, -7.198], [-0.021, 5.114, -7.202], [2.539, 5.096, -7.186], [-5.078, 5.125, -7.181], [-2.552, 6.39, -6.322], [-2.559, 3.831, -6.318], [0.006, 1.291, -6.311], [2.558, 6.381, -6.317], [-0.003, 6.393, -6.313], [0.011, 8.943, -6.304], [2.551, 3.828, -6.308], [-0.016, 3.832, -6.321], [-1.275, 8.945, -5.396], [-3.825, 3.835, -5.401], [-1.283, 3.832, -5.409], [-1.278, 1.283, -5.404], [-3.823, 6.393, -5.403], [1.265, 3.834, -5.41], [-1.275, 6.396, -5.407], [1.279, 6.388, -5.408], [-3.832, 5.114, -4.511], [-1.276, 7.666, -4.509], [1.272, 5.11, -4.515], [3.829, 5.118, -4.514], [-1.281, 2.558, -4.51], [-1.285, 5.113, -4.518], [1.277, 2.561, -4.514], [1.282, 7.665, -4.513], [5.106, 5.108, -3.605], [0.001, 2.556, -3.604], [-2.556, 2.551, -3.602], [-2.555, 5.114, -3.603], [2.556, 2.553, -3.603], [2.553, 5.112, -3.606], [-0.006, 5.111, -3.607], [0.005, 7.666, -3.605], [0.0, 1.278, -2.71], [0.0, 3.832, -2.71], [-2.555, 3.832, -2.71], [-2.555, 6.387, -2.71], [2.555, 3.832, -2.71], [2.555, 6.387, -2.71], [0.0, 6.387, -2.71], [0.0, 8.942, -2.71], [-3.832, 3.832, -1.807], [1.278, 1.278, -1.807], [3.832, 6.387, -1.807], [-1.278, 3.832, -1.807], [-1.278, 6.387, -1.807], [3.832, 3.832, -1.807], [1.278, 3.832, -1.807], [1.278, 6.387, -1.807], [-3.832, 5.11, -0.903], [1.278, 2.555, -0.903], [-1.278, 2.555, -0.903], [-1.278, 5.11, -0.903], [-1.278, 7.665, -0.903], [3.832, 5.11, -0.903], [1.278, 5.11, -0.903], [1.278, 7.665, -0.903], [-2.555, 2.555, 0.0], [-2.555, 5.11, 0.0], [5.11, 5.11, 0.0], [0.0, 2.555, 0.0], [0.0, 5.11, 0.0], [0.0, 7.665, 0.0], [2.555, 2.555, 0.0], [2.555, 5.11, 0.0], [-2.555, 3.832, 0.903], [-2.555, 6.387, 0.903], [0.0, 1.278, 0.903], [0.0, 3.832, 0.903], [0.0, 6.387, 0.903], [0.0, 8.942, 0.903], [2.555, 3.832, 0.903], [2.555, 6.387, 0.903], [3.832, 6.387, 1.807], [-1.278, 3.832, 1.807], [-3.832, 3.832, 1.807], [1.278, 1.278, 1.807], [1.278, 3.832, 1.807], [1.278, 6.387, 1.807], [-1.278, 6.387, 1.807], [3.832, 3.832, 1.807], [-1.278, 2.555, 2.71], [-1.278, 5.11, 2.71], [-3.832, 5.11, 2.71], [1.278, 2.555, 2.71], [1.278, 5.11, 2.71], [1.278, 7.665, 2.71], [-1.278, 7.665, 2.71], [3.832, 5.11, 2.71], [5.111, 5.11, 3.607], [-0.002, 2.565, 3.609], [2.554, 7.669, 3.605], [-2.562, 5.122, 3.6], [2.554, 2.566, 3.603], [2.561, 5.11, 3.608], [0.003, 5.112, 3.606], [0.006, 7.665, 3.606], [-2.564, 3.844, 4.504], [0.003, 8.935, 4.515], [0.005, 1.284, 4.517], [2.566, 3.834, 4.515], [-2.569, 6.4, 4.51], [0.007, 6.383, 4.515], [0.001, 3.847, 4.514], [2.571, 6.386, 4.514], [-1.285, 6.412, 5.378], [-1.295, 3.861, 5.38], [1.259, 1.313, 5.399], [1.273, 8.935, 5.403], [1.304, 6.367, 5.399], [1.294, 3.845, 5.405], [-1.26, 1.283, 5.409], [-1.262, 8.927, 5.414], [-1.284, 2.598, 6.306], [3.886, 5.096, 6.314], [-1.324, 5.133, 6.3], [-1.271, 7.646, 6.324], [-3.876, 5.095, 6.318], [1.285, 2.573, 6.326], [1.304, 5.103, 6.321], [1.313, 7.656, 6.322], [-2.645, 5.372, 7.077], [-0.002, 2.743, 7.124], [0.025, 7.476, 7.125], [2.581, 7.598, 7.209], [-0.018, 5.12, 7.229], [0.001, 10.21, 7.249], [2.674, 5.044, 7.255], [2.548, 2.555, 7.369], [2.802, 6.396, 8.116], [-0.07, 3.826, 8.148], [-0.004, 6.371, 8.142], [-2.775, 6.335, 8.159], [2.743, 3.809, 8.189], [2.444, 7.521, 9.024], [-0.185, 1.577, 9.322], [-1.762, 4.78, 9.349], [-0.221, 8.419, 9.375], [1.44, 5.13, 9.425], [-4.031, 4.999, 11.242], [2.368, 2.435, 11.238], [3.671, 5.026, 11.297], [-0.259, 6.27, 11.353], [-0.138, 3.705, 11.367], [2.35, 7.568, 11.391], [-1.97, 5.013, 13.151], [1.575, 4.987, 13.152], [-0.232, 8.366, 13.138], [-0.142, 1.636, 13.141], [-0.196, 6.256, 14.99], [-4.052, 5.001, 14.99], [3.669, 5.005, 14.987], [-0.192, 3.745, 14.998], [2.362, 7.557, 14.976], [2.361, 2.447, 15.008], [-1.974, 4.973, 16.828], [1.591, 5.033, 16.827], [-0.156, 8.373, 16.825], [-0.234, 1.626, 16.845]]}, "structure_relaxed_in_r2scan": {"lattice_angstrom": [[5.11, 5.11, 0.0], [-5.11, 5.11, 0.0], [-0.012, -2.666, 31.85]], "species": ["Zr", "Si", "Si", "Si", "Si", "Zr", "Zr", "Zr", "Zr", "Zr", "B", "N", "N", "N", "N", "N", "N", "B", "B", "B", "B", "B", "B", "B", "B", "N", "N", "N", "N", "N", "N", "N", "N", "B", "B", "B", "B", "B", "B", "B", "B", "N", "N", "N", "N", "N", "N", "N", "N", "B", "B", "B", "B", "B", "B", "B", "B", "N", "N", "N", "N", "N", "N", "N", "N", "B", "B", "B", "B", "B", "B", "B", "B", "N", "N", "N", "N", "N", "N", "N", "N", "B", "B", "B", "B", "B", "B", "B", "B", "N", "N", "N", "N", "N", "N", "N", "N", "B", "B", "B", "B", "B", "B", "B", "B", "N", "N", "N", "N", "N", "N", "N", "N", "B", "B", "B", "B", "B", "B", "B", "B", "N", "N", "N", "N", "N", "N", "N", "N", "B", "B", "B", "B", "B", "B", "B", "B", "N", "N", "N", "N", "N", "N", "N", "N", "B", "B", "B", "B", "B", "B", "B", "B", "N", "N", "N", "N", "N", "N", "N", "N", "B", "B", "B", "B", "B", "B", "B", "B", "N", "N", "N", "N", "N", "B", "Zr", "Zr", "Zr", "Zr", "Si", "Zr", "Si", "Si", "Si", "Zr", "Zr", "Zr", "Zr", "Zr", "Si", "Si", "Si", "Si", "Zr", "Zr", "Zr", "Zr", "Zr", "Zr"], "cartesian_positions_angstrom": [[2.345, 5.138, -13.343], [-0.158, 8.964, -13.295], [-0.229, 6.395, -13.28], [1.039, 2.536, -13.174], [-1.469, 2.561, -13.153], [-2.751, 5.131, -13.238], [-1.965, 7.795, -11.34], [-0.326, 0.664, -11.308], [1.482, 7.61, -11.23], [-0.123, 4.434, -11.239], [2.36, 5.121, -10.874], [1.789, 3.936, -10.236], [-2.491, 3.812, -9.974], [0.025, 6.29, -9.961], [-0.037, 9.029, -9.982], [2.672, 6.258, -9.945], [-2.613, 6.471, -9.924], [-1.278, 6.345, -9.112], [-3.756, 3.9, -9.089], [-1.296, 3.81, -9.029], [1.234, 6.341, -9.007], [-3.792, 6.414, -9.017], [3.853, 6.386, -8.991], [1.102, 3.841, -8.974], [-0.969, 8.95, -8.883], [1.296, 7.662, -8.143], [1.235, 2.567, -8.133], [-1.27, 2.537, -8.118], [-1.259, 7.675, -8.147], [-3.823, 5.131, -8.127], [-1.283, 5.108, -8.119], [3.847, 5.093, -8.119], [1.262, 5.102, -8.094], [-0.012, 2.551, -7.212], [2.558, 7.66, -7.227], [-2.553, 7.681, -7.242], [-2.544, 5.12, -7.23], [0.034, 7.66, -7.215], [-0.02, 5.116, -7.214], [2.552, 5.09, -7.21], [-5.077, 5.117, -7.203], [-2.55, 6.402, -6.326], [-2.551, 3.834, -6.318], [0.004, 1.275, -6.308], [2.558, 6.378, -6.319], [-0.001, 6.391, -6.313], [0.016, 8.944, -6.315], [2.561, 3.824, -6.317], [-0.006, 3.835, -6.311], [-1.27, 8.943, -5.412], [-3.821, 3.828, -5.412], [-1.277, 3.833, -5.415], [-1.276, 1.275, -5.41], [-3.825, 6.389, -5.416], [1.275, 3.831, -5.417], [-1.277, 6.396, -5.414], [1.282, 6.389, -5.415], [-3.828, 5.11, -4.513], [-1.281, 7.669, -4.511], [1.274, 5.11, -4.518], [3.83, 5.109, -4.509], [-1.277, 2.555, -4.51], [-1.281, 5.113, -4.512], [1.278, 2.555, -4.517], [1.28, 7.662, -4.506], [5.112, 5.11, -3.613], [0.002, 2.555, -3.612], [-2.552, 2.554, -3.61], [-2.555, 5.111, -3.611], [2.551, 2.556, -3.611], [2.549, 5.109, -3.612], [-0.001, 5.111, -3.614], [-0.002, 7.665, -3.611], [0.0, 1.278, -2.71], [0.0, 3.832, -2.71], [-2.555, 3.832, -2.71], [-2.555, 6.387, -2.71], [2.555, 3.832, -2.71], [2.555, 6.387, -2.71], [0.0, 6.387, -2.71], [0.0, 8.942, -2.71], [-3.832, 3.832, -1.807], [1.278, 1.278, -1.807], [3.832, 6.387, -1.807], [-1.278, 3.832, -1.807], [-1.278, 6.387, -1.807], [3.832, 3.832, -1.807], [1.278, 3.832, -1.807], [1.278, 6.387, -1.807], [-3.832, 5.11, -0.903], [1.278, 2.555, -0.903], [-1.278, 2.555, -0.903], [-1.278, 5.11, -0.903], [-1.278, 7.665, -0.903], [3.832, 5.11, -0.903], [1.278, 5.11, -0.903], [1.278, 7.665, -0.903], [-2.555, 2.555, 0.0], [-2.555, 5.11, 0.0], [5.11, 5.11, 0.0], [0.0, 2.555, 0.0], [0.0, 5.11, 0.0], [0.0, 7.665, 0.0], [2.555, 2.555, 0.0], [2.555, 5.11, 0.0], [-2.555, 3.832, 0.903], [-2.555, 6.387, 0.903], [0.0, 1.278, 0.903], [0.0, 3.832, 0.903], [0.0, 6.387, 0.903], [0.0, 8.942, 0.903], [2.555, 3.832, 0.903], [2.555, 6.387, 0.903], [3.832, 6.387, 1.807], [-1.278, 3.832, 1.807], [-3.832, 3.832, 1.807], [1.278, 1.278, 1.807], [1.278, 3.832, 1.807], [1.278, 6.387, 1.807], [-1.278, 6.387, 1.807], [3.832, 3.832, 1.807], [-1.278, 2.555, 2.71], [-1.278, 5.11, 2.71], [-3.832, 5.11, 2.71], [1.278, 2.555, 2.71], [1.278, 5.11, 2.71], [1.278, 7.665, 2.71], [-1.278, 7.665, 2.71], [3.832, 5.11, 2.71], [5.111, 5.11, 3.613], [-0.001, 2.568, 3.611], [2.557, 7.659, 3.612], [-2.561, 5.114, 3.608], [2.551, 2.566, 3.611], [2.56, 5.106, 3.613], [0.002, 5.106, 3.61], [0.003, 7.661, 3.612], [-2.562, 3.834, 4.504], [0.004, 8.934, 4.509], [-0.0, 1.288, 4.517], [2.562, 3.836, 4.521], [-2.569, 6.396, 4.51], [0.006, 6.377, 4.51], [-0.001, 3.845, 4.522], [2.568, 6.376, 4.521], [-1.284, 6.407, 5.396], [-1.298, 3.856, 5.4], [1.253, 1.307, 5.416], [1.278, 8.916, 5.409], [1.297, 6.369, 5.423], [1.292, 3.854, 5.428], [-1.259, 1.272, 5.426], [-1.266, 8.915, 5.425], [-1.271, 2.592, 6.31], [3.881, 5.086, 6.323], [-1.323, 5.127, 6.311], [-1.281, 7.636, 6.315], [-3.872, 5.07, 6.322], [1.269, 2.581, 6.332], [1.304, 5.11, 6.345], [1.305, 7.646, 6.32], [-2.646, 5.352, 7.068], [-0.003, 2.767, 7.132], [0.018, 7.573, 7.161], [2.583, 7.61, 7.193], [-0.026, 5.147, 7.252], [0.002, 10.054, 7.273], [2.678, 5.038, 7.254], [2.546, 2.557, 7.346], [2.793, 6.42, 8.116], [-0.074, 3.836, 8.168], [-0.01, 6.381, 8.151], [-2.752, 6.335, 8.14], [2.732, 3.805, 8.188], [2.438, 7.567, 9.007], [-0.229, 1.66, 9.389], [-1.758, 4.855, 9.383], [-0.354, 8.392, 9.375], [1.464, 5.135, 9.429], [-4.066, 4.998, 11.232], [2.336, 2.442, 11.415], [3.605, 5.045, 11.308], [-0.265, 6.268, 11.371], [-0.175, 3.738, 11.401], [2.324, 7.603, 11.398], [-1.993, 5.02, 13.148], [1.539, 5.016, 13.159], [-0.236, 8.393, 13.13], [-0.198, 1.627, 13.141], [-0.223, 6.269, 14.972], [-4.078, 5.018, 14.977], [3.635, 5.018, 14.971], [-0.219, 3.752, 14.976], [2.328, 7.572, 14.988], [2.337, 2.464, 14.953], [-1.992, 4.988, 16.787], [1.556, 5.017, 16.812], [-0.209, 8.388, 16.775], [-0.239, 1.637, 16.794]]}}, {"contact_face": "(100)", "contact_strains_percent": [1.7, -2.5], "area_angstrom2": 52.2, "formula": "B73N73Si20Zr32", "electron_barrier_eV": 2.92, "hole_barrier_eV": 2.86, "interface_energy_J_per_m2": 4.0, "rough_electron_barriers_at_the_semiconductors_upper_and_lower_faces_from_the_field_in_its_middle_eV": [2.66, 3.19], "k_mesh": [4, 4, 1], "largest_force_eV_per_angstrom": 0.122, "relaxation_settled": true, "thickest_mixed_layer_angstrom": 0.0, "contact_atoms": 52, "contact_atoms_over_3.6_angstrom_from_the_semiconductors": 37, "structure_from_the_learned_potential": {"lattice_angstrom": [[5.11, 5.11, 0.0], [-5.11, 5.11, 0.0], [-1.547, 1.506, 35.857]], "species": ["Zr", "Zr", "Si", "Si", "Zr", "Zr", "Si", "Si", "Zr", "Zr", "N", "N", "N", "N", "B", "B", "B", "B", "B", "B", "B", "B", "N", "N", "N", "N", "N", "N", "N", "N", "B", "B", "B", "B", "B", "B", "B", "B", "N", "N", "N", "N", "N", "N", "N", "N", "B", "B", "B", "B", "B", "B", "B", "B", "N", "N", "N", "N", "N", "N", "N", "N", "B", "B", "B", "B", "B", "B", "B", "B", "N", "N", "N", "N", "N", "N", "N", "N", "B", "B", "B", "B", "B", "B", "B", "B", "N", "N", "N", "N", "N", "N", "N", "N", "B", "B", "B", "B", "B", "B", "B", "B", "N", "N", "N", "N", "N", "N", "N", "N", "B", "B", "B", "B", "B", "B", "B", "B", "N", "N", "N", "N", "N", "N", "N", "N", "B", "B", "B", "B", "B", "B", "B", "B", "N", "N", "N", "N", "N", "N", "N", "N", "B", "B", "B", "B", "B", "B", "B", "B", "N", "N", "N", "N", "N", "B", "Zr", "Zr", "Zr", "Zr", "Si", "Si", "Zr", "Zr", "Si", "Si", "Zr", "Zr", "Zr", "Zr", "Si", "Si", "Zr", "Zr", "Si", "Si", "Zr", "Zr", "Zr", "Zr", "Si", "Si", "Zr", "Zr", "Si", "Si", "Zr", "Zr", "Zr", "Zr", "Si", "Si", "Zr", "Zr", "Si", "Si", "Zr", "Zr"], "cartesian_positions_angstrom": [[-2.323, 4.06, -11.347], [0.232, 1.505, -11.347], [0.419, 4.27, -11.149], [-2.136, 6.825, -11.149], [-0.231, 8.838, -9.681], [2.324, 6.283, -9.684], [-3.404, 5.455, -9.13], [-0.849, 2.9, -9.133], [-0.702, 5.76, -9.125], [1.853, 3.204, -9.125], [3.673, 5.112, -8.194], [1.129, 7.669, -8.192], [-1.366, 7.565, -8.056], [1.191, 5.011, -8.059], [4.864, 5.132, -7.288], [2.325, 7.684, -7.29], [-2.316, 5.15, -7.224], [0.239, 2.592, -7.23], [-0.065, 7.657, -7.226], [2.486, 5.101, -7.222], [-2.489, 7.631, -7.05], [0.068, 5.072, -7.051], [-2.549, 3.838, -6.42], [0.01, 1.284, -6.417], [-0.038, 8.976, -6.362], [2.528, 6.421, -6.357], [-2.542, 6.358, -6.261], [0.018, 3.798, -6.263], [0.003, 6.391, -6.245], [2.556, 3.837, -6.242], [-3.861, 3.862, -5.456], [-1.298, 1.307, -5.449], [-3.83, 6.358, -5.416], [-1.276, 3.798, -5.423], [1.283, 6.406, -5.383], [3.834, 3.853, -5.383], [-1.262, 6.381, -5.355], [1.295, 3.824, -5.349], [-1.292, 2.552, -4.524], [-3.845, 5.106, -4.527], [1.285, 7.69, -4.53], [3.84, 5.134, -4.525], [1.273, 2.532, -4.502], [-1.279, 5.087, -4.512], [-1.275, 7.675, -4.498], [1.281, 5.12, -4.495], [5.108, 5.118, -3.607], [-0.005, 2.543, -3.607], [-2.561, 2.562, -3.608], [-2.557, 5.098, -3.61], [2.557, 2.546, -3.602], [2.558, 5.124, -3.609], [0.002, 5.102, -3.602], [0.004, 7.679, -3.611], [0.0, 1.278, -2.71], [0.0, 3.832, -2.71], [-2.555, 3.832, -2.71], [-2.555, 6.387, -2.71], [2.555, 3.832, -2.71], [2.555, 6.387, -2.71], [0.0, 6.387, -2.71], [0.0, 8.942, -2.71], [-3.832, 3.832, -1.807], [1.278, 1.278, -1.807], [3.832, 6.387, -1.807], [-1.278, 3.832, -1.807], [-1.278, 6.387, -1.807], [3.832, 3.832, -1.807], [1.278, 3.832, -1.807], [1.278, 6.387, -1.807], [-3.832, 5.11, -0.903], [1.278, 2.555, -0.903], [-1.278, 2.555, -0.903], [-1.278, 5.11, -0.903], [-1.278, 7.665, -0.903], [3.832, 5.11, -0.903], [1.278, 5.11, -0.903], [1.278, 7.665, -0.903], [-2.555, 2.555, 0.0], [-2.555, 5.11, 0.0], [5.11, 5.11, 0.0], [0.0, 2.555, 0.0], [0.0, 5.11, 0.0], [0.0, 7.665, 0.0], [2.555, 2.555, 0.0], [2.555, 5.11, 0.0], [-2.555, 3.832, 0.903], [-2.555, 6.387, 0.903], [0.0, 1.278, 0.903], [0.0, 3.832, 0.903], [0.0, 6.387, 0.903], [0.0, 8.942, 0.903], [2.555, 3.832, 0.903], [2.555, 6.387, 0.903], [3.832, 6.387, 1.807], [-1.278, 3.832, 1.807], [-3.832, 3.832, 1.807], [1.278, 1.278, 1.807], [1.278, 3.832, 1.807], [1.278, 6.387, 1.807], [-1.278, 6.387, 1.807], [3.832, 3.832, 1.807], [-1.278, 2.555, 2.71], [-1.278, 5.11, 2.71], [-3.832, 5.11, 2.71], [1.278, 2.555, 2.71], [1.278, 5.11, 2.71], [1.278, 7.665, 2.71], [-1.278, 7.665, 2.71], [3.832, 5.11, 2.71], [5.113, 5.103, 3.603], [-0.001, 2.565, 3.594], [2.555, 7.669, 3.598], [-2.568, 5.098, 3.616], [2.558, 2.548, 3.599], [2.568, 5.111, 3.597], [0.0, 5.117, 3.598], [-0.0, 7.663, 3.601], [2.565, 6.403, 4.505], [2.565, 3.818, 4.501], [-0.006, 1.284, 4.509], [-0.007, 3.844, 4.505], [-2.58, 6.388, 4.523], [-2.574, 3.815, 4.531], [-0.004, 6.393, 4.511], [-0.003, 8.926, 4.519], [1.295, 3.846, 5.357], [1.296, 6.395, 5.374], [-1.3, 6.356, 5.394], [-1.301, 3.855, 5.396], [-1.268, 1.311, 5.388], [-1.269, 8.908, 5.398], [1.246, 1.271, 5.408], [1.256, 8.916, 5.435], [1.304, 5.109, 6.241], [3.83, 5.093, 6.273], [-1.319, 5.116, 6.29], [1.248, 2.578, 6.312], [-1.259, 2.582, 6.352], [-3.866, 5.1, 6.354], [1.259, 7.631, 6.362], [-1.286, 7.646, 6.377], [0.015, 2.939, 7.088], [2.568, 5.231, 7.099], [-0.041, 10.18, 7.105], [-0.014, 5.205, 7.1], [0.016, 7.19, 7.167], [-2.62, 7.507, 7.16], [-2.573, 2.607, 7.33], [-2.554, 5.107, 7.357], [2.658, 6.366, 8.071], [0.051, 3.964, 8.081], [-2.636, 6.439, 8.149], [-2.561, 3.86, 8.206], [4.882, 5.077, 8.492], [3.678, 5.759, 9.094], [-1.37, 8.171, 9.13], [1.13, 5.418, 9.282], [-1.283, 3.251, 9.846], [-3.75, 5.646, 9.907], [1.528, 3.208, 10.76], [-1.042, 5.878, 10.763], [3.369, 5.222, 11.502], [0.799, 7.765, 11.517], [-2.366, 4.531, 12.25], [0.203, 1.978, 12.303], [0.44, 4.776, 12.775], [-2.109, 7.323, 12.803], [-2.12, 2.238, 13.804], [-4.663, 4.782, 13.81], [0.217, 7.108, 14.208], [2.773, 4.564, 14.199], [-1.726, 5.154, 15.05], [0.823, 2.611, 15.057], [1.45, 8.346, 15.932], [4.005, 5.794, 15.931], [1.224, 5.563, 16.308], [-1.335, 8.118, 16.306], [-1.334, 3.007, 17.386], [-3.888, 5.562, 17.384], [-1.104, 5.793, 17.76], [1.451, 3.237, 17.763], [0.831, 7.728, 18.643], [3.387, 5.172, 18.644], [-2.348, 4.547, 19.495], [0.207, 1.992, 19.495], [0.445, 4.787, 19.88], [-2.11, 7.342, 19.88], [-2.115, 2.226, 20.983], [-4.67, 4.781, 20.984], [0.213, 7.112, 21.353], [2.768, 4.557, 21.353], [-1.726, 5.165, 22.17], [0.829, 2.61, 22.17], [1.456, 8.35, 23.126], [4.011, 5.795, 23.126], [1.261, 5.614, 23.497], [-1.294, 8.169, 23.496]]}, "structure_relaxed_in_r2scan": {"lattice_angstrom": [[5.11, 5.11, 0.0], [-5.11, 5.11, 0.0], [-1.308, 1.677, 35.863]], "species": ["Zr", "Zr", "Si", "Si", "Zr", "Zr", "Si", "Si", "Zr", "Zr", "N", "N", "N", "N", "B", "B", "B", "B", "B", "B", "B", "B", "N", "N", "N", "N", "N", "N", "N", "N", "B", "B", "B", "B", "B", "B", "B", "B", "N", "N", "N", "N", "N", "N", "N", "N", "B", "B", "B", "B", "B", "B", "B", "B", "N", "N", "N", "N", "N", "N", "N", "N", "B", "B", "B", "B", "B", "B", "B", "B", "N", "N", "N", "N", "N", "N", "N", "N", "B", "B", "B", "B", "B", "B", "B", "B", "N", "N", "N", "N", "N", "N", "N", "N", "B", "B", "B", "B", "B", "B", "B", "B", "N", "N", "N", "N", "N", "N", "N", "N", "B", "B", "B", "B", "B", "B", "B", "B", "N", "N", "N", "N", "N", "N", "N", "N", "B", "B", "B", "B", "B", "B", "B", "B", "N", "N", "N", "N", "N", "N", "N", "N", "B", "B", "B", "B", "B", "B", "B", "B", "N", "N", "N", "N", "N", "B", "Zr", "Zr", "Zr", "Zr", "Si", "Si", "Zr", "Zr", "Si", "Si", "Zr", "Zr", "Zr", "Zr", "Si", "Si", "Zr", "Zr", "Si", "Si", "Zr", "Zr", "Zr", "Zr", "Si", "Si", "Zr", "Zr", "Si", "Si", "Zr", "Zr", "Zr", "Zr", "Si", "Si", "Zr", "Zr", "Si", "Si", "Zr", "Zr"], "cartesian_positions_angstrom": [[-2.505, 4.001, -11.343], [0.05, 1.446, -11.342], [0.238, 4.169, -11.095], [-2.318, 6.724, -11.094], [-0.362, 8.85, -9.627], [2.194, 6.295, -9.628], [-3.528, 5.441, -9.07], [-0.974, 2.888, -9.07], [-0.854, 5.721, -9.123], [1.7, 3.166, -9.122], [3.685, 5.115, -8.192], [1.13, 7.67, -8.193], [-1.401, 7.58, -8.072], [1.154, 5.025, -8.072], [4.941, 5.133, -7.332], [2.387, 7.689, -7.333], [-2.29, 5.14, -7.197], [0.266, 2.586, -7.197], [-0.057, 7.65, -7.242], [2.498, 5.096, -7.242], [-2.538, 7.636, -7.061], [0.018, 5.081, -7.061], [-2.546, 3.844, -6.409], [0.01, 1.29, -6.411], [-0.03, 8.968, -6.363], [2.526, 6.414, -6.363], [-2.539, 6.354, -6.267], [0.017, 3.8, -6.266], [-0.005, 6.391, -6.254], [2.553, 3.837, -6.255], [-3.851, 3.853, -5.472], [-1.294, 1.297, -5.473], [-3.83, 6.356, -5.425], [-1.275, 3.798, -5.426], [1.279, 6.407, -5.409], [3.835, 3.854, -5.407], [-1.261, 6.385, -5.366], [1.296, 3.829, -5.369], [-1.284, 2.546, -4.529], [-3.838, 5.103, -4.529], [1.282, 7.685, -4.528], [3.836, 5.132, -4.524], [1.275, 2.538, -4.503], [-1.28, 5.091, -4.505], [-1.272, 7.673, -4.494], [1.281, 5.116, -4.496], [5.109, 5.113, -3.621], [-0.001, 2.548, -3.614], [-2.557, 2.558, -3.621], [-2.555, 5.103, -3.614], [2.556, 2.552, -3.605], [2.557, 5.118, -3.612], [-0.0, 5.107, -3.605], [0.005, 7.673, -3.612], [0.0, 1.278, -2.71], [0.0, 3.832, -2.71], [-2.555, 3.832, -2.71], [-2.555, 6.387, -2.71], [2.555, 3.832, -2.71], [2.555, 6.387, -2.71], [0.0, 6.387, -2.71], [0.0, 8.942, -2.71], [-3.832, 3.832, -1.807], [1.278, 1.278, -1.807], [3.832, 6.387, -1.807], [-1.278, 3.832, -1.807], [-1.278, 6.387, -1.807], [3.832, 3.832, -1.807], [1.278, 3.832, -1.807], [1.278, 6.387, -1.807], [-3.832, 5.11, -0.903], [1.278, 2.555, -0.903], [-1.278, 2.555, -0.903], [-1.278, 5.11, -0.903], [-1.278, 7.665, -0.903], [3.832, 5.11, -0.903], [1.278, 5.11, -0.903], [1.278, 7.665, -0.903], [-2.555, 2.555, 0.0], [-2.555, 5.11, 0.0], [5.11, 5.11, 0.0], [0.0, 2.555, 0.0], [0.0, 5.11, 0.0], [0.0, 7.665, 0.0], [2.555, 2.555, 0.0], [2.555, 5.11, 0.0], [-2.555, 3.832, 0.903], [-2.555, 6.387, 0.903], [0.0, 1.278, 0.903], [0.0, 3.832, 0.903], [0.0, 6.387, 0.903], [0.0, 8.942, 0.903], [2.555, 3.832, 0.903], [2.555, 6.387, 0.903], [3.832, 6.387, 1.807], [-1.278, 3.832, 1.807], [-3.832, 3.832, 1.807], [1.278, 1.278, 1.807], [1.278, 3.832, 1.807], [1.278, 6.387, 1.807], [-1.278, 6.387, 1.807], [3.832, 3.832, 1.807], [-1.278, 2.555, 2.71], [-1.278, 5.11, 2.71], [-3.832, 5.11, 2.71], [1.278, 2.555, 2.71], [1.278, 5.11, 2.71], [1.278, 7.665, 2.71], [-1.278, 7.665, 2.71], [3.832, 5.11, 2.71], [5.111, 5.107, 3.616], [-0.002, 2.563, 3.606], [2.555, 7.668, 3.612], [-2.565, 5.107, 3.618], [2.553, 2.551, 3.604], [2.565, 5.111, 3.607], [-0.002, 5.115, 3.606], [0.003, 7.658, 3.611], [2.57, 6.4, 4.514], [2.568, 3.818, 4.5], [-0.002, 1.285, 4.52], [-0.006, 3.842, 4.504], [-2.576, 6.387, 4.518], [-2.57, 3.826, 4.532], [-0.0, 6.39, 4.512], [0.006, 8.928, 4.52], [1.291, 3.855, 5.369], [1.302, 6.397, 5.409], [-1.302, 6.374, 5.411], [-1.3, 3.865, 5.418], [-1.263, 1.303, 5.418], [-1.259, 8.904, 5.407], [1.252, 1.271, 5.428], [1.262, 8.917, 5.462], [1.306, 5.105, 6.249], [3.84, 5.08, 6.28], [-1.308, 5.131, 6.302], [1.251, 2.59, 6.315], [-1.257, 2.59, 6.366], [-3.864, 5.102, 6.374], [1.273, 7.632, 6.385], [-1.282, 7.637, 6.349], [0.013, 2.944, 7.107], [2.578, 5.139, 7.126], [-0.036, 10.16, 7.135], [-0.016, 5.183, 7.116], [0.023, 7.262, 7.254], [-2.612, 7.588, 7.168], [-2.569, 2.609, 7.36], [-2.557, 5.138, 7.385], [2.674, 6.341, 8.073], [0.052, 3.96, 8.113], [-2.634, 6.5, 8.146], [-2.577, 3.88, 8.249], [4.886, 5.109, 8.524], [3.706, 5.829, 9.096], [-1.336, 8.207, 9.168], [1.109, 5.45, 9.252], [-1.32, 3.341, 9.886], [-3.744, 5.737, 9.921], [1.55, 3.286, 10.781], [-1.0, 5.971, 10.793], [3.422, 5.301, 11.522], [0.875, 7.841, 11.548], [-2.312, 4.648, 12.301], [0.267, 2.057, 12.356], [0.481, 4.858, 12.764], [-2.058, 7.424, 12.809], [-2.057, 2.344, 13.797], [-4.602, 4.871, 13.826], [0.274, 7.195, 14.224], [2.82, 4.657, 14.22], [-1.665, 5.257, 15.1], [0.888, 2.714, 15.103], [1.53, 8.452, 15.951], [4.081, 5.904, 15.945], [1.296, 5.669, 16.334], [-1.258, 8.231, 16.329], [-1.259, 3.109, 17.415], [-3.82, 5.661, 17.412], [-1.029, 5.903, 17.793], [1.529, 3.345, 17.794], [0.895, 7.832, 18.667], [3.456, 5.273, 18.669], [-2.288, 4.642, 19.518], [0.266, 2.086, 19.52], [0.505, 4.883, 19.915], [-2.052, 7.439, 19.916], [-2.061, 2.318, 21.006], [-4.612, 4.871, 21.006], [0.271, 7.204, 21.382], [2.826, 4.649, 21.383], [-1.679, 5.244, 22.207], [0.876, 2.691, 22.208], [1.512, 8.442, 23.15], [4.067, 5.889, 23.149], [1.318, 5.684, 23.522], [-1.238, 8.239, 23.522]]}}], "notes_on_the_results": {"notes": ["the search could add or remove atoms at the chemical potentials given, as if from a reservoir, and the interface energy includes what that gained; had the two crystals been their only source, with pure elements left over, the same cells would give 4.12 J/m², or less if those elements reacted in turn"]}, "run_times": ["structure search with the learned potential PET-MAD, 2 runs (198 to 199 atoms): 1,430 to 1,435 s each on 16 vCPUs (AMD EPYC).", "r²SCAN relaxation in our DFT code, 2 runs (198 to 199 atoms): 357 to 599 s each on 16 vCPUs (AMD EPYC, Intel Xeon).", "r²SCAN single point in our DFT code (199 atoms): 430 s on 16 vCPUs (AMD EPYC).", "r²SCAN single point in our DFT code (198 atoms): 127 s on 16 vCPUs (AMD EPYC)."]}